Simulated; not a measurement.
{"formula": "CsNaO", "space_group": "P4/nmm", "property": "one free layer's structure and bands, and the energy to peel it off the crystal", "method": {"name": "r²SCAN+rVV10, with HSE06 for the gap that is marked so", "program": "dft", "known_error": "In our tests its exfoliation energies lay within the wide scatter of measurements for three crystals and 35% under the one measurement for a fourth, the gaps of 11 monolayers were on average a fifth narrower than tunnelling spectra give on a substrate (which itself narrows them), and the ionisation energies of three dichalcogenides were within 0.15 eV of the usual values on a substrate, so that with the narrow gaps their affinities came out 0.4 to 0.6 eV too large, while wide-gap BN's ionisation energy was 1.5 eV too small. Those tests were all without HSE06."}, "notes": ["The layer's values leave out spin–orbit coupling.", "The layer was relaxed with about 14 Å of vacuum between its images, keeping its symmetry, and wasn't tested for distortions or unstable vibrations. Its cell is converged to about 0.3% by its stress, with any steps made between relaxations in fixed cells.", "The space group and the ground state are the bulk crystal's, as are the sizes of the errors in the later notes, though their warnings about the method hold for the layer too.", "The remaining notes are on the crystal's structure and ground state.", "The gap in r²SCAN+rVV10 is typically 20 to 30% too narrow, by our tests."], "caution": "Some of these results are doubtful; see the notes after them.", "structure": {"free_layer": {"layer_group_in_its_standard_setting": "p4/nmm", "cell": {"a": 3.859, "b": 3.859, "gamma": 90.0}, "columns": ["element", "x", "y", "height_Å"], "atoms": [["Cs", 0.5, 0.5, -2.683], ["Cs", 0.0, 0.0, 2.683], ["Na", 0.0, 0.5, 0.0], ["Na", 0.5, 0.0, 0.0], ["O", 0.0, 0.0, -1.315], ["O", 0.5, 0.5, 1.315]], "relaxed_in": "r²SCAN+rVV10"}, "bulk_crystal": {"origin_choice": 2, "cell": {"a": 3.909, "c": 8.031}, "sites": [["Cs", "2c", 0.25, 0.25, 0.325], ["Na", "2a", 0.75, 0.25, 0], ["O", "2c", 0.25, 0.25, 0.8382]], "relaxed_in": "r²SCAN+rVV10", "starting_structure": "a calculated one, made by putting other elements into a structure from the Materials Project or the Crystallography Open Database and relaxing it with the learned potential PET-OMat"}}, "values": {"exfoliation_energy_meV_per_Å2": 17.6, "exfoliation_energy_meV_per_atom": 45, "layer_band_gap_eV": 0.8, "layer_gap_is_direct": null, "layer_least_direct_gap_eV": 0.8, "layer_least_direct_gap_at": "Γ", "layer_band_gap_hse06_eV": 1.3, "layer_ionisation_energy_eV": 1.57, "layer_electron_affinity_eV": 0.77, "layer_magnetic_order": "none", "layer_thickness_between_outermost_nuclei_Å": 5.37, "layer_strain_when_freed_percent": -1.3, "layer_spacing_in_the_crystal_Å": 8.03, "shortest_contact_between_layers_Å": 3.94}, "ground_state": {"method": "r²SCAN+rVV10", "program": "dft", "energy_above_hull_meV_per_atom": 0, "magnetic_order": "none"}, "notes_on_the_results": {"notes": ["Those differ slightly, which adds to the error of any difference between the runs, and can by itself fail a check.", "The free layer's ionisation energy lies outside the usual range, so it may be wrong.", "The layer's gap comes out indirect, with its valence top at a point 0.7 of the way from Γ to X and its conduction bottom at Γ, but by under 0.1 eV, too little for the method to settle.", "In HSE06, by the DFT code, at the same positions and without spin–orbit coupling, the layer's gap is 1.30 eV, direct or nearly so. The crystal's gap in HSE06 is 3.52 eV.", "The lowest empty level lies so near the vacuum's that it may be a diffuse state, which spreads out from the layer's faces. Its depth, and so the gap and the affinity, can depend much on the functional.", "The shortest contact between the crystal's layers is Cs–Cs, which may be partly a chemical bond, unlike those in the van der Waals crystals of our tests."]}, "run_times": {"this_property": ["r²SCAN+rVV10 single point, 3 runs (6 atoms): from 6 s to 7 s (both of those: 144 k-points) on 4 vCPUs (Intel Xeon), summing to 19 s.", "r²SCAN+rVV10 relaxation in a fixed cell, 2 runs (6 atoms, 36 k-points, cell with vacuum): 10 s (6 steps) and 16 s (5 steps) on 4 vCPUs (Intel Xeon).", "r²SCAN+rVV10 relaxation in a fixed cell (6 atoms, 36 k-points, cell with vacuum, 4 steps): 37 s on 4 vCPUs (Intel Xeon).", "r²SCAN+rVV10 single point (6 atoms, 64 k-points, cell with vacuum): 11 s on 4 vCPUs (Intel Xeon).", "r²SCAN+rVV10 single point with band energies, 2 runs (6 atoms, 64 k-points, cell with vacuum): 14 s (bands at 15 k-points) and 15 s (bands at 62 k-points) on 4 vCPUs (Intel Xeon).", "HSE06 single point with band energies, 2 runs (6 atoms, bands at 1 k-point): 4 s (64 k-points) and 10 s (50 k-points) on 16 vCPUs.", "Together these used 12 vCPU-minutes."]}}